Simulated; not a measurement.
{"formula": "SrWF6", "space_group": "P-1", "property": "band gap and magnetic moments under pressure", "method": {"name": "r²SCAN+U (U = 3 eV on W), from cells of slightly less and more volume with the shape and atoms relaxed, at 0 K", "program": "dft", "known_error": "In our tests of r²SCAN on nine mostly stiff crystals without moments, the gap's dE/d ln V was on average 1.0 eV from the measured one and its dE/dP 7 meV per GPa, though a soft crystal's error per GPa can be many times that, and those tests say nothing of a magnet's slopes."}, "notes": ["The slopes leave out spin–orbit coupling, which can change them.", "The remaining notes are on the crystal's structure and ground state.", "The gap in r²SCAN+U may be too narrow, but a U on Mo or W can also open a gap in a crystal that is really a metal.", "The magnetic orders were compared without spin–orbit coupling, which is strong on W, and can change which is lowest.", "r²SCAN+U can choose the wrong magnetic order, or give one to a crystal that really has none."], "caution": "Some of these results are doubtful; see the notes after them.", "values": {"gap_slope_with_pressure_meV_per_GPa": 24.7, "gap_slope_with_log_volume_eV": -0.52, "least_direct_gap_slope_with_log_volume_eV": null, "log_moment_slope_with_log_volume": -0.01, "hydrostatic_bulk_modulus_GPa": 21.0}, "structure": {"cell": {"a": 4.486, "b": 5.616, "c": 5.442, "alpha": 74.09, "beta": 81.01, "gamma": 71.07}, "sites": [["Sr", "1a", 0, 0, 0], ["W", "1h", 0.5, 0.5, 0.5], ["F", "2i", 0.2078, 0.7583, 0.671], ["F", "2i", 0.182, 0.5472, 0.2699], ["F", "2i", 0.4534, 0.1815, 0.7776]], "relaxed_in": "r²SCAN+U (U = 3 eV on W)", "starting_structure": "a calculated one from the Alexandria database"}, "ground_state": {"method": "r²SCAN+U", "program": "dft", "energy_above_hull_meV_per_atom": 0, "band_gap_eV": 2.53, "band_gap_with_spin_orbit_eV": 2.52, "magnetic_order": "antiferromagnetic"}, "notes_on_the_results": {"notes": ["With 2% less and more volume (steps of 0.02 in ln V), and the shape and atoms relaxed, in the same magnetic order, the pressure changes by +0.32 and −0.52 GPa, which is a bulk modulus of 21.0 GPa. Each 1% of volume changes a by 0.33%, b by 0.50% and c by 0.92%, and the angles too.", "The r²SCAN+U gap changes by +10 meV when squeezed and by −11 meV when stretched, so dE/d ln V is −0.52 eV and dE/dP is 24.7 meV per GPa.", "The least direct gap changes by +7 meV when squeezed and by −17 meV when stretched. Those make no single slope. The squeezed side alone gives a dE/d ln V of −0.37 eV and the stretched side −0.83, and neither counts as a result.", "The integral of the spin density's size, which is 0.26 μB per atom, changes by +0.01% when squeezed and by −0.01% when stretched, so d ln m/d ln V is −0.01.", "A slope of under 1 eV in the volume is within the method's error, so even its sign is unsure.", "The remaining notes are on the crystal's structure and ground state.", "The crystal's relaxation moved far from the starting structure."]}, "run_times": {"this_property": ["r²SCAN+U relaxation in a fixed cell, 11 runs (16 atoms, 168 k-points, spin-polarised): from 25 s (3 steps) to 60 s (4 steps) on 16 vCPUs (AMD EPYC), summing to 8.1 min.", "r²SCAN+U single point with band energies, 3 runs (16 atoms, 168 k-points, spin-polarised): from 26 s (bands at 65 k-points) to 33 s (bands at 95 k-points) on 16 vCPUs (AMD EPYC), summing to 90 s.", "Together these used 2.6 vCPU-hours."]}}